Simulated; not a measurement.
{"formula": "Zn2Cr3O8", "space_group": "P6_3mc", "property": "phonon spectrum", "method": {"name": "harmonic phonons by finite displacements in r²SCAN+U", "program": "The DFT code for the forces and phonopy 4.13 for the interpolation, with our own scripts for the force constants and sums", "known_error": "In our tests of r²SCAN on magnetic insulators, mostly with a U, the highest optical frequency at Γ, without any longitudinal shift, was typically 1% from the measured one and at worst 35% (17 crystals), and the entropy, which lacks the spins' part, up to 22% too low (4)."}, "notes": ["The force constants are from frozen waves at 4 distinct wavevectors, on a superlattice that is at least 11 Å across.", "The LO–TO splitting is from Born charges and ε∞ found by perturbation theory with PBEsol+U, on the crystal as relaxed in PBEsol+U, with a U of 2.8 eV on Cr, so the longitudinal modes and the highest frequency are less sure than the rest.", "The sums over the modes are given whether or not the crystal survives to each temperature, and leave out anharmonicity, thermal expansion and the spins' part.", "An instability between the calculated wavevectors could be missed, as could a weak one to a uniform strain.", "The Debye temperature is that of a Debye spectrum with the same mean frequency, and can lie far from the usual one, which rests on the sound waves.", "The dispersion's lines are in the reciprocal axes of the conventional cell, and run from Γ up to the wave that doubles the primitive cell. A point with * is interpolated, which is least sure for the lowest branches, and can make a real mode imaginary. At ζ = 0 the longitudinal modes have their shift for that direction.", "The remaining notes are on the crystal's structure and ground state.", "r²SCAN+U can choose the wrong magnetic order, or give one to a crystal that really has none."], "values": {"has_imaginary_modes": false, "highest_frequency_cm-1": 716, "optical_frequencies_at_gamma_cm-1": [75, 75, 126, 126, 127, 129, 157, 157, 159, 176, 176, 179, 180, 180, 203, 222, 224, 234, 234, 238, 238, 249, 249, 275, 275, 316, 316, 340, 340, 360, 365, 374, 374, 377, 378, 378, 379, 430, 435, 437, 437, 448, 448, 457, 458, 467, 467, 470, 470, 501, 506, 506, 510, 510, 519, 521, 521, 529, 529, 563, 578, 578, 583, 593, 593, 628, 628, 629, 631, 638, 638, 660, 678, 697, 716], "frequencies_at_zone_boundary_cm-1": {"A": [46, 46, 46, 46, 109, 109, 128, 128, 145, 145, 145, 145, 178, 178, 178, 178, 180, 180, 238, 238, 238, 238, 256, 256, 260, 260, 260, 260, 327, 327, 327, 327, 363, 363, 378, 378, 378, 378, 378, 378, 432, 432, 443, 443, 443, 443, 458, 458, 469, 469, 469, 469, 508, 508, 508, 508, 521, 521, 524, 524, 524, 524, 572, 572, 587, 587, 587, 587, 633, 633, 633, 633, 639, 639, 681, 681, 712, 712], "M": [97, 104, 106, 119, 119, 121, 131, 148, 150, 154, 158, 163, 165, 178, 187, 193, 193, 194, 230, 230, 237, 241, 264, 272, 278, 281, 299, 302, 302, 304, 314, 321, 332, 337, 342, 351, 408, 415, 415, 415, 421, 424, 432, 434, 449, 456, 458, 458, 469, 470, 474, 482, 498, 501, 503, 514, 532, 536, 538, 544, 570, 571, 572, 576, 579, 582, 596, 608, 614, 620, 628, 630, 636, 638, 656, 659, 685, 693], "L": [105, 105, 108, 108, 125, 125, 130, 130, 156, 156, 159, 159, 180, 180, 188, 188, 190, 190, 234, 234, 235, 235, 268, 268, 277, 277, 302, 302, 303, 303, 319, 319, 339, 339, 342, 342, 412, 412, 418, 418, 421, 421, 434, 434, 450, 450, 456, 456, 472, 472, 478, 478, 501, 501, 509, 509, 536, 536, 538, 538, 566, 566, 574, 574, 581, 581, 607, 607, 617, 617, 628, 628, 634, 634, 661, 661, 687, 687]}, "dispersion_cm-1": {"(ζ, 0, 0)": {"ζ = 0": [0, 0, 0, 75, 75, 126, 126, 127, 129, 157, 157, 159, 176, 176, 179, 180, 180, 203, 222, 224, 234, 238, 238, 238, 249, 249, 275, 287, 316, 340, 340, 340, 360, 365, 374, 374, 377, 378, 379, 380, 430, 435, 437, 448, 448, 457, 458, 459, 467, 470, 470, 501, 506, 506, 507, 510, 511, 519, 521, 529, 529, 535, 563, 578, 578, 583, 593, 594, 628, 629, 631, 634, 638, 638, 660, 678, 697, 716], "ζ = 1/4*": [46, 67, 97, 113, 122, 123, 132, 136, 145, 151, 162, 164, 172, 186, 188, 190, 197, 198, 203, 213, 222, 227, 236, 243, 252, 270, 283, 296, 315, 332, 332, 341, 355, 363, 364, 367, 387, 395, 399, 400, 431, 434, 435, 438, 442, 451, 453, 463, 469, 472, 473, 483, 502, 504, 506, 511, 525, 527, 528, 536, 551, 555, 566, 572, 573, 588, 597, 599, 621, 624, 627, 630, 634, 652, 658, 668, 695, 697], "ζ = 1/2": [97, 104, 106, 119, 119, 121, 131, 148, 150, 154, 158, 163, 165, 178, 187, 193, 193, 194, 230, 230, 237, 241, 264, 272, 278, 281, 299, 302, 302, 304, 314, 321, 332, 337, 342, 351, 408, 415, 415, 415, 421, 424, 432, 434, 449, 456, 458, 458, 469, 470, 474, 482, 498, 501, 503, 514, 532, 536, 538, 544, 570, 571, 572, 576, 579, 582, 596, 608, 614, 620, 628, 630, 636, 638, 656, 659, 685, 693]}, "(ζ, ζ, 0)": {"ζ = 0": [0, 0, 0, 75, 75, 126, 126, 127, 129, 157, 157, 159, 176, 176, 179, 180, 180, 203, 222, 224, 234, 238, 238, 238, 249, 249, 275, 287, 316, 340, 340, 340, 360, 365, 374, 374, 377, 378, 379, 380, 430, 435, 437, 448, 448, 457, 458, 459, 467, 470, 470, 501, 506, 506, 507, 510, 511, 519, 521, 529, 529, 535, 563, 578, 578, 583, 593, 594, 628, 629, 631, 634, 638, 638, 660, 678, 697, 716], "ζ = 1/3*": [105, 115, 115, 127, 131, 133, 133, 143, 156, 161, 161, 173, 173, 190, 190, 194, 212, 212, 228, 228, 229, 233, 233, 239, 272, 272, 282, 282, 307, 311, 316, 316, 356, 367, 378, 383, 383, 384, 406, 406, 417, 417, 445, 446, 449, 449, 459, 459, 471, 471, 471, 478, 501, 504, 504, 516, 516, 527, 557, 564, 564, 574, 574, 578, 581, 581, 601, 609, 610, 610, 627, 627, 632, 636, 660, 660, 684, 684], "ζ = 1/2": [97, 104, 106, 119, 119, 121, 131, 148, 150, 154, 158, 163, 165, 178, 187, 193, 193, 194, 230, 230, 237, 241, 264, 272, 278, 281, 299, 302, 302, 304, 314, 321, 332, 337, 342, 351, 408, 415, 415, 415, 421, 424, 432, 434, 449, 456, 458, 458, 469, 470, 474, 482, 498, 501, 503, 514, 532, 536, 538, 544, 570, 571, 572, 576, 579, 582, 596, 608, 614, 620, 628, 630, 636, 638, 656, 659, 685, 693]}, "(0, 0, ζ)": {"ζ = 0": [0, 0, 0, 75, 75, 126, 126, 127, 129, 157, 157, 159, 176, 176, 180, 180, 180, 203, 222, 234, 234, 238, 238, 249, 249, 260, 275, 275, 316, 316, 340, 340, 360, 366, 374, 374, 377, 378, 378, 379, 430, 435, 437, 437, 448, 448, 458, 459, 467, 467, 470, 470, 506, 506, 510, 510, 519, 519, 521, 521, 529, 529, 563, 578, 578, 583, 593, 593, 628, 628, 631, 638, 638, 640, 678, 678, 702, 716], "ζ = 1/4*": [24, 24, 58, 66, 66, 128, 129, 133, 133, 147, 154, 154, 177, 177, 179, 180, 180, 187, 236, 236, 239, 239, 241, 251, 251, 261, 270, 270, 319, 319, 336, 336, 361, 365, 376, 376, 377, 378, 378, 379, 431, 434, 439, 439, 446, 446, 458, 459, 468, 468, 470, 470, 507, 507, 510, 510, 520, 520, 521, 521, 527, 527, 566, 579, 581, 581, 591, 591, 630, 630, 634, 636, 636, 641, 679, 679, 705, 716], "ζ = 1/2": [46, 46, 46, 46, 109, 109, 128, 128, 145, 145, 145, 145, 178, 178, 178, 178, 180, 180, 238, 238, 238, 238, 256, 256, 260, 260, 260, 260, 327, 327, 327, 327, 363, 363, 378, 378, 378, 378, 378, 378, 432, 432, 443, 443, 443, 443, 458, 458, 469, 469, 469, 469, 508, 508, 508, 508, 521, 521, 524, 524, 524, 524, 572, 572, 587, 587, 587, 587, 633, 633, 633, 633, 639, 639, 681, 681, 712, 712]}}, "density_of_states": {"bin_width_cm-1": 40, "percent_of_modes": [0, 1, 4, 8, 10, 6, 5, 5, 5, 5, 7, 10, 6, 6, 8, 8, 4, 3]}, "mean_frequency_cm-1": 387, "mean_frequency_by_element_cm-1": {"Zn": 180, "Cr": 318, "O": 465}, "debye_temperature_of_the_mean_frequency_K": 742, "widest_gap_cm-1": 0, "zero_point_energy_meV_per_atom": 72.0, "vibrational_free_energy_meV_per_atom": {"50 K": 72, "100 K": 71, "200 K": 64, "298 K": 50, "600 K": -26, "1000 K": -183}, "vibrational_entropy_J_per_K_mol_atoms": {"50 K": 0.7, "100 K": 3.3, "200 K": 10.1, "298 K": 16.6, "600 K": 31.3, "1000 K": 43.4}, "isochoric_heat_capacity_J_per_K_mol_atoms": {"50 K": 1.9, "100 K": 6.2, "200 K": 13.9, "298 K": 18.4, "600 K": 22.9, "1000 K": 24.2}, "isochoric_specific_heat_at_298_K_J_per_g_K": 0.577, "mean_on_site_force_constant_N_per_m": {"Zn": 151, "Cr": 385, "O": 224}, "rms_displacement_along_one_axis_at_298_K_Å": {"Zn": 0.076, "Cr": 0.064, "O": 0.074}, "rms_displacement_along_one_axis_at_0_K_Å": {"Zn": 0.041, "Cr": 0.037, "O": 0.052}, "rms_displacement_by_axis_at_298_K_Å": {"Zn": {"c": 0.073, "perpendicular to c": 0.078}, "Cr": {"c": 0.07, "perpendicular to c": 0.061}, "O": {"c": 0.08, "perpendicular to c": 0.07}}}, "structure": {"cell": {"a": 5.782, "c": 9.327}, "sites": [["Zn", "2b", "1/3", "2/3", 0], ["Zn", "2b", "1/3", "2/3", 0.3973], ["Cr", "6c", 0.1626, 0.8374, 0.6811], ["O", "2a", 0, 0, 0.0719], ["O", "2b", "1/3", "2/3", 0.7913], ["O", "6c", 0.1623, 0.8377, 0.2759], ["O", "6c", 0.4813, 0.5187, 0.5617]], "relaxed_in": "r²SCAN+U (U = 1 eV on Cr)", "starting_structure": "a calculated one from the Materials Project"}, "ground_state": {"method": "r²SCAN+U", "program": "dft", "energy_above_hull_meV_per_atom": 71, "magnetic_order": "ferromagnetic"}, "notes_on_the_results": {"notes": ["The optical frequencies at Γ are without the shift of the longitudinal modes, which takes none above the highest.", "The zone's boundary is listed only where a wave doubles the cell. The softest mode there has 41% of its kinetic energy on Cr, 30% on Zn and 30% on O, and moves the atoms mostly perpendicular to c.", "The spectrum has no gap wider than 6 cm⁻¹.", "The forces are those of its calculated ferromagnetic order at 0 K.", "The remaining notes are on the crystal's structure and ground state.", "In our tests on oxides of tetravalent or pentavalent Cr, so narrow a gap in r²SCAN with a U was typically a quarter of HSE06's. So it may be several times too narrow, though the only one that we could set against measurement was too wide."]}, "run_times": {"this_property": ["r²SCAN+U single point, 78 runs (spin-polarised): from 33 s (26 atoms, 288 k-points) to 6.0 min (52 atoms, 144 k-points) on 16 vCPUs (AMD EPYC), summing to 4.9 h.", "PBEsol+U single point, 7 runs (26 atoms, spin-polarised): from 12 s (48 k-points) to 38 s (196 k-points) on 4 vCPUs (AMD EPYC), summing to 2.8 min.", "PBEsol+U search for the lowest filling of the orbitals (26 atoms, 18 k-points, spin-polarised, light settings): 67 s on 4 vCPUs (AMD EPYC).", "PBEsol+U relaxation (26 atoms, 100 k-points, spin-polarised, 5 steps): 18 s on 16 vCPUs (AMD EPYC).", "PBEsol+U single point with band energies, 2 runs (26 atoms, 196 k-points, spin-polarised): 16 s (bands at 23 k-points) and 33 s (bands at 62 k-points) on 16 vCPUs (AMD EPYC).", "PBEsol+U DFPT permittivity and Born charges with their ground state (26 atoms, 196 k-points, further k-points of its own for the field's response, spin-polarised): 1.8 min on 16 vCPUs (AMD EPYC).", "phonopy, phonon spectrum and thermal properties from given force constants (26 atoms): 5 s on 4 vCPUs (AMD EPYC).", "phonopy, phonon density of states from given force constants (26 atoms): 3 s on 4 vCPUs (AMD EPYC).", "phonopy, phonon dispersion from given force constants (26 atoms): 2 s on 4 vCPUs (AMD EPYC).", "Together these used 79 vCPU-hours."]}}